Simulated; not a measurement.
{"formula": "C14H10ClNO2", "space_group": "P-1", "property": "Bader charges", "method": {"name": "r²SCAN+rVV10, with Bader's analysis of the density", "program": "our DFT code", "known_error": "In our tests on over 100 crystals, our DFT code's and VASP's mean charges of an element differed by 0.01 e in the median, and by about 0.3 e at most, in perchlorates, where our DFT code's match a calculation with all the electrons."}, "notes": ["Sites are numbered by element in the order of the structure's list, and are given only where an element's atoms differ by 0.05 e or more.", "A Bader charge is not an oxidation state: in a salt it's usually smaller, and in an alloy it also counts how the atoms share the space.", "Our own script averages the atoms' charges, and gives any maximum of the density on a bond between two like atoms of a non-metal or metalloid to those atoms.", "The remaining notes are on the crystal's structure and ground state.", "In a crystal of molecules, the gap in r²SCAN+rVV10 was typically 35 to 45% narrower than by G₀W₀ in our tests."], "values": {"mean_charges_e": {"C": 0.23, "H": 0.08, "O": -1.2, "N": -1.29, "Cl": -0.24}, "charges_of_unlike_sites_e": {"C1": 0.44, "C2": -0.04, "C3": -0.03, "C4": -0.03, "C5": 0.01, "C6": 0.09, "C7": -0.04, "C8": 2.08, "C9": 0.45, "C10": -0.03, "C11": 0.34, "C12": 0.02, "C13": -0.05, "C14": -0.05, "H1": 0.1, "H2": 0.05, "H3": 0.04, "H4": 0.06, "H5": 0.11, "H6": 0.09, "H7": 0.09, "H8": 0.12, "H9": 0.05, "H10": 0.05, "O1": -1.26, "O2": -1.14}, "mean_basin_volumes_Å3": {"C": 10.1, "H": 6.3, "O": 15.5, "N": 10.8, "Cl": 28.7}}, "structure": {"cell": {"a": 5.725, "b": 8.587, "c": 12.289, "alpha": 76.83, "beta": 84.52, "gamma": 73.78}, "sites": [["C", "2i", 0.0147, 0.3574, 0.1638], ["C", "2i", 0.038, 0.0533, 0.6548], ["C", "2i", 0.0543, 0.1586, 0.5518], ["C", "2i", 0.0979, 0.3038, 0.8472], ["C", "2i", 0.1016, 0.5898, 0.2116], ["C", "2i", 0.1595, 0.4193, 0.2179], ["C", "2i", 0.154, 0.7295, 0.4965], ["C", "2i", 0.1795, 0.7838, 0.9117], ["C", "2i", 0.1874, 0.5322, 0.892], ["C", "2i", 0.1863, 0.9429, 0.2897], ["C", "2i", 0.2074, 0.0459, 0.1741], ["C", "2i", 0.2503, 0.3635, 0.8999], ["C", "2i", 0.3793, 0.7256, 0.4417], ["C", "2i", 0.3952, 0.8326, 0.3394], ["H", "2i", 0.1353, 0.1714, 0.853], ["H", "2i", 0.1413, 0.6469, 0.5769], ["H", "2i", 0.2019, 0.9675, 0.6921], ["H", "2i", 0.2299, 0.152, 0.5089], ["H", "2i", 0.1934, 0.9771, 0.1111], ["H", "2i", 0.2146, 0.6381, 0.2539], ["H", "2i", 0.3837, 0.0738, 0.1593], ["H", "2i", 0.4076, 0.2823, 0.9452], ["H", "2i", 0.4286, 0.1714, 0.7027], ["H", "2i", 0.4565, 0.36, 0.5211], ["O", "2i", 0.2438, 0.8915, 0.9396], ["O", "2i", 0.3048, 0.6197, 0.9378], ["N", "2i", 0.0174, 0.2013, 0.149], ["Cl", "2i", 0.4044, 0.291, 0.2956]], "relaxed_in": "r²SCAN+rVV10", "starting_structure": "a measured one from the Crystallography Open Database"}, "ground_state": {"method": "r²SCAN+rVV10", "program": "our DFT code", "energy_above_hull_meV_per_atom": 255, "magnetic_order": "none"}, "notes_on_the_results": {"notes": ["The basins leave out 2% of the cell, where the density is under 0.001 electrons per bohr³."]}, "run_times": {"this_property": ["Our DFT code, r²SCAN+rVV10 single point with Bader charges (56 atoms, 96 k-points): 53 s on 16 vCPUs (Intel Xeon)."]}}